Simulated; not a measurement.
{"formula": "AgSnGeO5", "space_group": "C2/c", "property": "lattice thermal conductivity", "of": {"temperature_K": 300}, "method": {"name": "harmonic phonons by finite displacements in r²SCAN", "program": "Our DFT code for the forces and phonopy 4.13 for the interpolation, with our own scripts for the force constants and sums", "known_error": "In our tests of r²SCAN, 11 of 136 crystals with a measured structure had an imaginary mode, and in 7 crystals whose lowest mode was at 20i to 73i cm⁻¹, VASP's lay within 9 cm⁻¹ of it."}, "notes": ["The values leave out spin–orbit coupling.", "The remaining notes are on the crystal's structure and ground state.", "r²SCAN can choose the wrong magnetic order, or give one to a crystal that really has none."], "caution": "Some of these results are doubtful; see the notes after them.", "values": {"conductivity_W_per_m_K": null}, "structure": {"cell": {"a": 6.484, "b": 9.037, "c": 7.499, "beta": 113.47}, "sites": [["Ag", "4e", 0, 0.3231, 0.25], ["Sn", "4a", 0, 0, 0], ["Ge", "4e", 0, 0.6863, 0.25], ["O", "4e", 0, 0.0886, 0.25], ["O", "8f", 0.1372, 0.1957, 0.6425], ["O", "8f", 0.1783, 0.4298, 0.9305]], "relaxed_in": "r²SCAN", "starting_structure": "a calculated one from the Alexandria database"}, "ground_state": {"method": "r²SCAN", "program": "our DFT code", "energy_above_hull_meV_per_atom": 62, "magnetic_order": "antiferromagnetic"}, "notes_on_the_results": {"notes": ["No conductivity was calculated, since the Boltzmann equation needs every phonon to be real.", "There are imaginary modes at 6 of the 6 wavevectors that were calculated. The lowest calculated mode is 101i cm⁻¹ at Γ. It has 59% of its kinetic energy on O and 32% on Ag. O moves furthest. So the crystal would distort at 0 K, unless zero-point motion prevents it. Heat can make such a structure stable, which harmonic phonons can't show.", "The remaining notes are on the crystal's structure and ground state.", "Without a U, the gap in r²SCAN of a compound with moments on an open d shell can be several times too narrow."]}, "run_times": {"this_property": ["Our DFT code, r²SCAN single point, 123 runs (spin-polarised): from 34 s (32 atoms, 160 k-points) to 5.1 min (64 atoms, 80 k-points) on 16 vCPUs, summing to 3.5 h.", "Our DFT code, PBEsol+U single point, 2 runs (32 atoms, 24 k-points, spin-polarised): 29 to 31 s each on 4 vCPUs (Intel Xeon).", "Our DFT code, PBEsol+U single point, 2 runs (32 atoms, spin-polarised): 14 s (100 k-points) and 22 s (128 k-points) on 16 vCPUs (AMD EPYC).", "Our DFT code, PBEsol+U search for the lowest filling of the orbitals (32 atoms, 8 k-points, spin-polarised, light settings): 78 s on 4 vCPUs (Intel Xeon).", "Our DFT code, PBEsol+U relaxation (32 atoms, 48 k-points, spin-polarised, 6 steps): 36 s on 16 vCPUs (Intel Xeon).", "Our DFT code, PBEsol+U single point with band energies, 3 runs (32 atoms, 100 k-points, spin-polarised): from 20 s (bands at 32 k-points) to 45 s (bands at 124 k-points) on 16 vCPUs (AMD EPYC), summing to 92 s.", "Our DFT code, PBEsol+U DFPT permittivity and Born charges with their ground state (32 atoms, 60 k-points, further k-points of its own for the field's response, spin-polarised): 1.8 min on 16 vCPUs (AMD EPYC).", "phonopy, phonon spectrum and thermal properties from given force constants (16 atoms): 7 s on 4 vCPUs (AMD EPYC).", "phonopy, phonon density of states from given force constants (16 atoms): 4 s on 4 vCPUs (AMD EPYC).", "Together these used 57 vCPU-hours."]}}